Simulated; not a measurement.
{"formula": "CeMnNi4", "space_group": "F-43m", "property": "magnetocrystalline anisotropy and orbital moments", "method": {"name": "r²SCAN with spin–orbit coupling, by second variation with a local stand-in for r²SCAN's exchange–correlation kernel in the spins' response", "program": "dft", "known_error": "We haven't tested its orbital moments against measurements."}, "notes": ["Orbital moments are means over a site's atoms, within atomic spheres, in second variation, and positive where parallel to the atom's spin.", "The finest k-mesh has 512 points, with 57 empty bands and a smearing of 0.1 eV.", "The remaining notes are on the crystal's structure and ground state.", "r²SCAN leaves the 4f electron of trivalent Ce at the Fermi level, which can make an insulator a metal. A partly filled 4f shell has several states in r²SCAN, and a calculation can end in one that is up to 0.1 eV per atom above the lowest.", "r²SCAN can give a metal moments that are too large, or that the real one lacks, and can choose the wrong order."], "values": {"anisotropy_constant_MJ_per_m3": null, "spin_magnetisation_T": 0.71, "orbital_moments_μB": {"spins along a": {"Ce": -0.148, "Ni": 0.027}}}, "measured": ["Measured: net moment 0.823 μB/atom (at 2 K, by magnetisation measurements).", "Measured: saturation moment per atom 0.8233 μB (cubic MgCu4Sn-type, 2 K, magnetization)."], "structure": {"cell": {"a": 6.913}, "sites": [["Ce", "4a", 0, 0, 0], ["Mn", "4c", 0.25, 0.25, 0.25], ["Ni", "16e", 0.6236, 0.6236, 0.6236]], "relaxed_in": "r²SCAN", "starting_structure": "a calculated one from the Materials Project"}, "ground_state": {"method": "r²SCAN", "program": "dft", "energy_above_hull_meV_per_atom": 6, "magnetic_order": "ferromagnetic"}, "notes_on_the_results": {"notes": ["Spin–orbit coupling is added to the collinear state by second variation. In r²SCAN the spin moments within atomic spheres are Ce −0.42, Mn 4.12, Ni 0.41 μB.", "The crystal and its order are cubic, so to second order in the coupling no direction is favoured. The fourth-order constant that is left isn't calculated. In a metal it is usually some hundredths of a MJ/m³, but can be much more where an atom has a large orbital moment."]}, "run_times": {"this_property": ["r²SCAN single point with force-theorem magnetic anisotropy (6 atoms, 8×8×8 k-mesh, spin-polarised): 50 s on 4 vCPUs (AMD EPYC)."]}}